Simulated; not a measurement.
{"formula": "KPb2LaCl8", "space_group": "Pmmm", "property": "relaxed structure and formation energy", "method": {"name": "r²SCAN+rVV10", "program": "dft"}, "notes": ["A learned potential took the relaxation's first steps, and DFT finished it. No distortion of lower symmetry was looked for, except any that an order of spins or orbitals brings, so the crystal may be unstable against one.", "The values with spin–orbit coupling rest on a further run, with no atom moved. All the others leave it out. In our tests on four compounds of Pb, formation energies lay 0.12 eV per atom below measured enthalpies on average without the coupling, and 0.03 below with it.", "The hull is built from a list of measured and predicted phases of these elements, in the same method. Most of those were relaxed by a learned potential and then loosely by DFT, which in a few left the potential's cell as it was.", "Without spin–orbit coupling, which lowers free atoms of Tl, Pb, Bi and Po, the cohesive energy is too high.", "A label such as Cl1 counts that element's sites, in the structure's order.", "The formation energy is relative to bcc K, fcc Pb, double hcp La and Cl₂ molecules.", "Our list of phases has no other structure of this formula, so none was compared.", "Without spin–orbit coupling, the gap in r²SCAN+rVV10 of a halide of Tl or Pb is typically about 10% too narrow.", "With spin–orbit coupling a gap in r²SCAN+rVV10 is usually too narrow, so it needn't be nearer the real one than the gap without."], "caution": "Some of these results are doubtful; see the notes after them.", "structure": {"cell": {"a": 4.95, "b": 7.017, "c": 9.814}, "sites": [["K", "1a", 0, 0, 0], ["Pb", "2t", 0.5, 0.5, 0.2339], ["La", "1c", 0, 0, 0.5], ["Cl", "2o", 0.5, 0.2618, 0], ["Cl", "2p", 0.5, 0.2335, 0.5], ["Cl", "4u", 0, 0.2516, 0.2666]], "relaxed_in": "r²SCAN+rVV10", "before_relaxation": {"source": "a calculated one from the Alexandria database", "space_group": "P2/m", "cell": {"a": 6.686, "b": 9.019, "c": 6.915, "beta": 90.69}, "sites": [["K", "1a", 0, 0, 0], ["Pb", "2l", 0.5, 0.2442, 0.5], ["La", "1b", 0, 0.5, 0], ["Cl", "2m", 0.2821, 0, 0.6459], ["Cl", "2n", 0.2591, 0.5, 0.679], ["Cl", "4o", 0.231, 0.274, 0.1655]]}}, "values": {"formation_energy_eV_per_atom": -2.039, "energy_above_hull_meV_per_atom": 47, "cohesive_energy_eV_per_atom": 3.86, "band_gap_eV": 3.74, "gap_is_direct": true, "least_direct_gap_eV": 3.74, "density_g_per_cm3": 4.27, "volume_Å3_per_atom": 28.41, "magnetic_order": "none", "formation_energy_with_spin_orbit_eV_per_atom": -1.985, "band_gap_with_spin_orbit_eV": 3.27, "least_direct_gap_with_spin_orbit_eV": 3.27, "dimensions_of_bonding": 3, "is_polar": false, "nearest_neighbours_Å": {"Pb–Cl": 2.84, "La–Cl": 2.89, "K–Cl": 3.08}, "neighbours": {"K": "8 Cl (4 at 3.08 and 4 at 3.16 Å) [KCl₈ cube]", "Pb": "8 Cl (2 at 2.84, 4 at 3.04 and 2 at 3.21 Å) [PbCl₈ cube]", "La": "8 Cl (4 at 2.89 and 4 at 2.97 Å) [LaCl₈ cube]", "Cl1": "2 Pb at 2.84 Å and 2 K at 3.08 Å", "Cl2": "2 La at 2.97 Å and 2 Pb at 3.21 Å", "Cl3": "1 La at 2.89 Å, 2 Pb at 3.04 Å and 1 K at 3.16 Å"}, "lowest_mixture_of_other_formulas": [{"formula": "PbCl2", "space_group": "Pnma", "share_of_atoms": 0.5, "formation_energy_eV_per_atom": -1.464, "structure_is_from": "the Materials Project"}, {"formula": "KLaCl4", "space_group": "Pnma", "share_of_atoms": 0.5, "formation_energy_eV_per_atom": -2.708, "structure_is_from": "Alexandria"}], "energy_above_that_mixture_meV_per_atom": 47}, "notes_on_the_results": {"notes": ["The crystal's relaxation moved far from the starting structure.", "The crystal's relaxation began in space group P2/m with 12 atoms in the primitive cell, and ended within 0.03 Å of the higher symmetry of space group Pmmm.", "Through its 8 Cl, Pb shares edges with 4 Pb and 4 La. Through its 8 Cl, La shares edges with 8 Pb and 2 La. That count leaves out K.", "No moments survive from a start with parallel spins.", "The band gap is direct, at the zone-boundary point k = (0, 0.5, 0). Here k is in the reciprocal axes of the conventional cell."], "on_the_method": {"known_error": "On compounds with a large volume per atom in our tests, it missed measured formation enthalpies by 0.06 eV per atom and volumes by 1.7% on average. Its competing phases and elements may have used any of our builds. Put on one zero, their energies agreed within 0.13 meV per atom in nine of ten, but about one magnetic run in fifty ended in another state."}}, "run_times": {"relaxation_and_ground_state": ["The learned potential PET-MAD, first guess at the structure, which DFT may not use (12 atoms): 13 s on 4 vCPUs (Intel Xeon).", "r²SCAN+rVV10 single point, 3 runs (12 atoms): from 6 s (16 k-points) to 28 s (24 k-points, spin-polarised) on 4 vCPUs (Intel Xeon), summing to 57 s.", "r²SCAN+rVV10 relaxation, 2 runs (12 atoms): 11 s (36 k-points, 5 steps) and 21 s (24 k-points, 12 steps) on 16 vCPUs (Intel Xeon).", "r²SCAN+rVV10 single point with band energies (12 atoms, 36 k-points, bands at 56 k-points): 4 s on 16 vCPUs (AMD EPYC).", "r²SCAN+rVV10 single point with band energies (12 atoms, 36 k-points, bands at 4 k-points): 15 s on 4 vCPUs (Intel Xeon).", "r²SCAN+rVV10+SOC single point with band energies, 2 runs (12 atoms, 16 k-points): 4 s (bands at 12 k-points) and 17 s (with a search for the band edges over many further k-points) on 16 vCPUs.", "Together these used 21 vCPU-minutes."]}}